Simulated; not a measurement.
{"material": "amorphous Y₂O₃", "defect": "Ge in place of Y", "method": "These results are calculated by density functional theory, in the hybrid HSE06 unless a key names another functional. The film is modelled by 6 periodic cells, with no surface, which were chosen from 12 for a low energy and a wide gap. First the learned potential PET-MAD-S 1.6 quenched them from the melt at about 600 K/ps, with springs to keep hot anions from pairing. r²SCAN then aged each by keeping whichever of over 100 local disturbances lowered it, and r²SCAN+rVV10 relaxed it to zero stress. Plain r²SCAN then relaxed its atoms once more. Each site is a random Y atom of a cell. The film only relaxes about the defect, and isn't melted or annealed with it, so an impurity that was there during growth may be bonded otherwise. Our plane-wave PAW DFT code relaxed each charge at fixed volume and spin, first in r²SCAN (500 eV) from distorted starts and from the neighbouring charges' structures, and then in HSE06 (450 eV) from the best of those, at the k-point (¼, ¼, ¼), with Γ too for the band edges. Spin–orbit coupling and zero-point motion are left out. Charged cells have Kumagai and Oba's correction, and vertical levels that of Gake et al., both in our own code, with the film's dielectric constants from perturbation theory in r²SCAN, at Γ in one to three of its cells.", "known_error": "In our tests, mostly on vacancies, H and main-group guests in oxides and nitrides, a site's thermodynamic level in HSE06 moved by 0.05 eV in VASP at the same structures (root mean square), by 0.2 in a cell four times as large, and by 0.2 with 60% more starts, which moved a mean of six sites by 0.1. Most hardly moved, and a few by 1 eV or more. Those starts moved HSE06's vertical levels by 0.4 eV, and formation energies in both HSE06 and r²SCAN by 0.2, apart from two sites in Si₃N₄. Where we compared them, HSE06's gaps of such cells lay from about 1.5 eV under measured ones (SiO₂ and AlN) to about 1 over (Nb₂O₅), so whether a level near an edge is in a real film's gap isn't settled.", "check_against_measurements": "In HSE06, eleven vertical levels in amorphous oxides were 0.9 eV from measured absorption, photoemission and detrapping energies (root mean square), which misses our bar of 0.6, though an absorption also has the attraction that these leave out. The error in a change was 1.2 eV, against 2.1 for predicting none. HSE06's thermodynamic levels in two silicate glasses failed against redox potentials in melts: under 80% of pairs were in order, and changes were worse than predicting none. A melt compensates each charge and these cells don't, and the errors follow the defect's charge, by about 1 eV for each unit.", "definitions": "A level is the Fermi level at which two relaxed charges are equal in energy, whatever barrier lies between them. A vertical level keeps the atoms of its first charge, and has no attraction between electron and hole. Each method's edges are its own highest filled and lowest empty levels of the same cell with nothing added. They can be tail states, and they and the film's own traps can lie on the miscoordinated atoms that a fast quench leaves. U is the level at which a charge gains an electron less that at which it loses one. It is given only at sites where every carrier is on or beside the defect, and the spin on the Ge changes in both steps with no bond between anions made or broken, so its mean needn't be the difference of the mean levels. A carrier counts as spread if under about half of it lies in a sphere of 15 atoms' volume. So small a cell can't hold a shallow, hydrogen-like state. A state with no unpaired electron is spin-restricted. Each method has its own state of each charge, which is the lowest that it found, except that one with a spread carrier has to be 0.7 eV lower to count, and one with a carrier trapped elsewhere 0.5 eV. Charges that weren't tried can be lower, as the film itself can trap further carriers. A bond is any contact within 0.45 Å of the covalent radii's sum that no third atom bridges at over 80°. Formation energies have the Fermi level at the method's own valence edge, and exchange atoms with Ge and hcp Y. They leave out what the glass itself gained, where undoing the defect shows a gain. If the Ge held all the change, its formal valence would be the charge plus 3. An atom's spin or share is that in its Voronoi cell.", "charges_tried": ["+1", "0", "−1"], "site": "4 of 6", "place_angstrom": [3.23, 1.34, 9.87], "bonds_of_the_Y_that_was_there_in_r2scan": "O at 2.21, O at 2.25, O at 2.29, O at 2.32, O at 2.37, O at 2.49, O at 3.00 Å", "the_host_cells_atoms_by_number_of_bonds_in_r2scan": {"O": {"3": 7, "4": 48, "5": 8}, "Y": {"5": 6, "6": 29, "7": 7}}, "structure_before_relaxing_made_from_the_r2scan_host": {"lattice_angstrom": [[11.594, -0.158, -0.03], [-0.158, 11.712, -0.091], [-0.03, -0.091, 11.628]], "positions_angstrom": {"O1": [4.39, 6.68, 3.9], "O2": [10.88, 5.79, 2.07], "O3": [1.93, 5.05, 7.48], "O4": [9.68, 0.1, 11.37], "O5": [0.72, 8.98, 9.62], "O6": [5.37, 1.79, 9.56], "O7": [0.29, 10.9, 3.52], "O8": [0.18, 8.76, 1.19], "O9": [7.73, 2.77, 11.01], "O10": [10.01, 2.57, 5.03], "O11": [1.14, 5.57, 4.32], "O12": [6.66, 1.87, 1.87], "O13": [0.48, 2.6, 2.66], "O14": [7.68, 0.02, 6.76], "O15": [8.54, 6.79, 9.41], "O16": [3.58, 3.66, 2.06], "O17": [2.38, 5.71, 10.26], "O18": [1.54, 11.53, 9.18], "O19": [6.56, 8.72, 9.88], "O20": [8.72, 8.84, 0.97], "O21": [1.76, 1.7, 5.58], "O22": [1.97, 10.77, 6.44], "O23": [4.76, 10.24, 6.23], "O24": [10.82, 11.15, 5.95], "O25": [6.28, 10.77, 0.53], "O26": [9.21, 3.2, 2.23], "O27": [9.63, 9.56, 9.36], "O28": [0.84, 0.33, 0.73], "O29": [6.23, 0.5, 4.26], "O30": [7.48, 0.05, 9.66], "O31": [5.68, 4.64, 11.5], "O32": [7.42, 6.74, 3.65], "O33": [5.56, 7.8, 0.81], "O34": [5.82, 6.02, 9.13], "O35": [4.19, 10.88, 9.27], "O36": [10.77, 8.25, 3.87], "O37": [3.43, 8.11, 9.63], "O38": [5.31, 9.52, 3.33], "O39": [3.22, 0.29, 3.03], "O40": [2.27, 8.83, 3.68], "O41": [8.28, 9.53, 3.79], "O42": [7.39, 3.72, 4.83], "O43": [11.19, 6.35, 10.61], "O44": [7.76, 6.03, 6.47], "O45": [10.81, 8.04, 6.69], "O46": [4.17, 4.03, 8.59], "O47": [10.67, 3.0, 10.52], "O48": [2.32, 2.97, 11.19], "O49": [10.62, 0.36, 8.65], "O50": [9.75, 0.49, 2.88], "O51": [7.94, 8.93, 6.53], "O52": [10.19, 5.5, 5.2], "O53": [8.29, 3.45, 8.44], "O54": [8.42, 5.64, 0.22], "O55": [2.51, 6.45, 1.53], "O56": [10.79, 5.18, 8.13], "O57": [5.07, 7.06, 6.66], "O58": [4.27, 4.22, 5.29], "O59": [1.73, 2.42, 8.47], "O60": [4.15, 0.89, 0.37], "O61": [2.11, 7.94, 6.68], "O62": [3.02, 9.3, 0.65], "O63": [4.23, 1.31, 7.05], "Y64": [3.68, 6.21, 8.37], "Y65": [5.33, 0.02, 2.38], "Y66": [9.11, 1.6, 9.6], "Y67": [3.55, 0.23, 5.35], "Y68": [3.92, 8.02, 2.21], "Y69": [0.77, 7.26, 2.89], "Y70": [1.0, 4.16, 9.49], "Y71": [9.22, 10.59, 7.34], "Y72": [4.72, 9.48, 10.86], "Y73": [3.13, 3.23, 6.86], "Y74": [3.54, 4.79, 0.21], "Y75": [6.14, 3.82, 9.36], "Y76": [6.92, 7.51, 7.88], "Y77": [3.85, 8.34, 5.41], "Y78": [7.03, 8.42, 2.4], "Y79": [6.1, 5.54, 5.08], "Y80": [0.47, 6.19, 6.41], "Y81": [2.49, 9.68, 8.36], "Y82": [11.37, 10.82, 10.29], "Y83": [10.52, 1.73, 1.11], "Y84": [9.99, 10.01, 2.58], "Y85": [6.73, 6.69, 10.93], "Y86": [9.45, 4.77, 9.9], "Y87": [1.67, 7.62, 11.09], "Y88": [0.85, 0.73, 7.45], "Y89": [10.04, 7.06, 0.66], "Y90": [11.47, 1.03, 4.34], "Y91": [8.06, 10.09, 10.83], "Y92": [10.78, 4.19, 3.5], "Y93": [8.01, 1.88, 3.8], "Y94": [0.48, 9.55, 5.36], "Y95": [1.67, 10.49, 1.93], "Y96": [2.44, 1.93, 1.51], "Y97": [6.29, 1.05, 11.37], "Y98": [8.94, 4.13, 6.38], "Y99": [6.71, 10.37, 5.14], "Y100": [7.39, 3.91, 1.21], "Y101": [3.11, 4.91, 3.69], "Y102": [10.52, 7.62, 8.84], "Y103": [9.03, 7.47, 5.1], "Y104": [5.82, 0.15, 8.03], "Ge105": [3.23, 1.34, 9.87]}}, "gap_in_hse06_ev": 5.15, "gap_in_r2scan_ev": 4.18, "levels": [{"charges": "+1/0", "above_valence_edge_in_hse06_ev": 4.21, "below_conduction_edge_in_hse06_ev": 0.94, "above_valence_edge_in_r2scan_ev": 3.37}, {"charges": "0/−1", "above_valence_edge_in_hse06_ev": 2.54, "below_conduction_edge_in_hse06_ev": 2.61, "above_valence_edge_in_r2scan_ev": 1.7}, {"charges": "+1/−1", "above_valence_edge_in_hse06_ev": 3.37, "below_conduction_edge_in_hse06_ev": 1.78, "above_valence_edge_in_r2scan_ev": 2.53}], "vertical_levels": [{"from_charge": "0", "to_charge": "+1", "above_valence_edge_in_hse06_ev": 1.79, "below_conduction_edge_in_hse06_ev": 3.36}, {"from_charge": "0", "to_charge": "−1", "above_valence_edge_in_hse06_ev": 4.51, "below_conduction_edge_in_hse06_ev": 0.65}, {"from_charge": "−1", "to_charge": "0", "above_valence_edge_in_hse06_ev": 0.62, "below_conduction_edge_in_hse06_ev": 4.53}], "u_by_charge_in_hse06_ev": {"0": -1.67}, "states_in_hse06": [{"charge": "+1", "unpaired_electrons": 0, "lowest_of_the_charges_tried_at_fermi_levels": "below 3.37 eV", "formation_energy_in_r2scan_ev": 4.2, "correction_included_in_hse06_ev": 0.01, "bonds_of_the_added_Ge": "O at 1.85, O at 1.86, O at 1.87, O at 1.87, O at 1.93 Å", "other_minima": [{"uncorrected_energy_over_this_in_hse06_ev": 0.26, "unpaired_electrons": 0}], "unpaired_electrons_tried_in_either_method": [0], "starts": {"HSE06": 3, "r²SCAN": 9}, "largest_force_ev_per_angstrom": 0.004, "relaxed_positions_of_atoms_that_moved_over_0.15_angstrom": {"O3": [2.03, 4.94, 7.42], "O5": [0.74, 9.15, 9.66], "O6": [4.74, 1.96, 9.45], "O9": [7.49, 2.7, 10.86], "O12": [6.41, 1.86, 1.67], "O16": [3.42, 3.65, 1.92], "O18": [1.78, 11.8, 9.41], "O23": [4.75, 10.28, 6.06], "O25": [6.13, 10.88, 0.39], "O29": [6.59, 0.37, 4.08], "O30": [7.34, 0.17, 9.61], "O32": [7.4, 6.65, 3.79], "O35": [4.36, 10.66, 9.11], "O39": [3.3, 0.28, 2.88], "O41": [8.32, 9.38, 3.82], "O45": [10.94, 7.97, 6.73], "O46": [4.83, 4.38, 7.62], "O48": [2.29, 2.89, 11.03], "O58": [4.24, 4.07, 4.94], "O59": [2.13, 2.4, 8.52], "O60": [3.75, 0.89, -0.06], "O61": [2.29, 7.85, 6.8], "O63": [4.43, 1.31, 6.59], "Y64": [3.71, 6.28, 8.2], "Y67": [3.42, 0.14, 5.23], "Y70": [1.03, 4.16, 9.34], "Y73": [3.35, 3.19, 6.68], "Y75": [6.12, 3.9, 9.2], "Y78": [7.06, 8.25, 2.48], "Y79": [6.02, 5.43, 5.23], "Y97": [5.97, 1.08, 11.17], "Y100": [7.32, 3.82, 1.06], "Y101": [3.06, 4.96, 3.54], "Y102": [10.55, 7.78, 8.86], "Y104": [5.7, 0.15, 7.87], "Ge105": [3.01, 1.53, 10.0]}}, {"charge": "0", "unpaired_electrons": 1, "carriers": "on or beside the defect", "formation_energy_in_r2scan_ev": 7.56, "bonds_of_the_added_Ge": "O at 1.86, O at 1.87, O at 1.91, O at 2.27 Å", "atoms_with_most_spin": [{"atom": "Ge105", "spin": 0.43}, {"atom": "O18", "spin": 0.14, "from_the_added_atom_angstrom": 2.3, "bonds": "Y at 2.16, Y at 2.17, Y at 2.25, Ge at 2.27 Å"}, {"atom": "O6", "spin": 0.12, "from_the_added_atom_angstrom": 1.9, "bonds": "Ge at 1.91, Y at 2.27, Y at 2.32, Y at 2.56 Å"}], "other_minima": [{"uncorrected_energy_over_this_in_hse06_ev": 0.13, "unpaired_electrons": 1}, {"uncorrected_energy_over_this_in_hse06_ev": 0.23, "unpaired_electrons": 1}], "unpaired_electrons_tried_in_either_method": [1], "starts": {"HSE06": 3, "r²SCAN": 21}, "largest_force_ev_per_angstrom": 0.03, "relaxed_positions_of_atoms_that_moved_over_0.15_angstrom": {"O6": [4.88, 1.97, 9.6], "O9": [7.59, 2.78, 10.91], "O29": [6.46, 0.43, 4.15], "O30": [7.35, 0.19, 9.67], "O35": [4.29, 10.69, 9.16], "O46": [4.6, 4.27, 7.92], "O48": [2.41, 2.9, 11.08], "O58": [4.26, 4.16, 5.04], "O59": [2.05, 2.4, 8.53], "O60": [4.17, 0.82, 0.59], "O61": [2.24, 7.82, 6.8], "O63": [4.4, 1.33, 6.74], "Y73": [3.27, 3.2, 6.7], "Y97": [6.09, 1.12, 11.31], "Ge105": [3.03, 1.6, 9.89]}}, {"charge": "−1", "unpaired_electrons": 0, "carriers": "on or beside the defect", "lowest_of_the_charges_tried_at_fermi_levels": "above 3.37 eV", "formation_energy_in_r2scan_ev": 9.26, "correction_included_in_hse06_ev": 0.12, "bonds_of_the_added_Ge": "O at 1.84, O at 1.89, O at 1.91, Y at 2.91 Å", "other_minima": [{"uncorrected_energy_over_this_in_hse06_ev": 0.23, "unpaired_electrons": 0}, {"uncorrected_energy_over_this_in_hse06_ev": 0.33, "unpaired_electrons": 0}], "unpaired_electrons_tried_in_either_method": [0, 2], "starts": {"HSE06": 3, "r²SCAN": 31}, "largest_force_ev_per_angstrom": 0.035, "relaxed_positions_of_atoms_that_moved_over_0.15_angstrom": {"O3": [2.03, 5.1, 7.29], "O5": [0.77, 9.11, 9.66], "O6": [6.31, 1.83, 9.3], "O9": [8.75, 2.8, 11.48], "O10": [10.12, 2.62, 5.27], "O12": [6.11, 1.87, 1.17], "O13": [0.17, 2.59, 2.61], "O14": [7.78, 0.23, 6.34], "O15": [8.63, 6.72, 9.61], "O16": [3.32, 3.58, 1.85], "O17": [2.51, 5.68, 10.09], "O18": [1.56, 11.87, 9.35], "O19": [6.6, 8.61, 9.98], "O22": [1.9, 10.89, 6.62], "O23": [4.78, 10.35, 6.05], "O25": [6.06, 10.87, 0.25], "O26": [8.81, 3.06, 2.68], "O28": [0.55, 0.22, 0.89], "O29": [6.4, 0.48, 3.97], "O30": [7.79, -0.33, 9.08], "O31": [5.68, 4.42, 11.24], "O32": [7.36, 6.57, 3.9], "O34": [5.7, 6.15, 9.16], "O35": [4.46, 10.89, 9.27], "O38": [5.39, 9.34, 3.3], "O41": [8.31, 9.28, 3.81], "O42": [7.37, 3.61, 5.51], "O44": [7.83, 6.12, 6.68], "O46": [4.78, 4.47, 7.45], "O47": [10.83, 3.05, 9.76], "O48": [2.09, 2.9, 11.03], "O50": [9.64, 0.34, 3.1], "O53": [8.3, 3.68, 8.67], "O54": [8.33, 5.62, 0.45], "O56": [10.9, 5.38, 8.01], "O57": [5.13, 7.24, 6.64], "O58": [4.27, 3.99, 4.81], "O59": [1.94, 2.57, 8.35], "O60": [3.57, 0.49, 0.57], "O63": [4.43, 1.43, 6.79], "Y64": [3.7, 6.37, 8.16], "Y65": [5.27, 0.14, 2.22], "Y66": [8.93, 1.59, 9.64], "Y70": [0.93, 4.38, 9.19], "Y71": [9.11, 10.69, 7.44], "Y72": [4.75, 9.31, 10.84], "Y73": [3.25, 3.27, 6.56], "Y74": [3.53, 4.7, 0.08], "Y75": [6.14, 3.94, 8.95], "Y78": [7.07, 8.1, 2.49], "Y79": [6.0, 5.38, 5.37], "Y80": [0.52, 6.3, 6.29], "Y81": [2.54, 9.92, 8.49], "Y83": [10.04, 1.58, 1.35], "Y86": [9.51, 4.66, 10.19], "Y88": [0.75, 0.87, 7.49], "Y92": [10.6, 4.22, 3.52], "Y93": [8.06, 1.83, 4.54], "Y96": [2.11, 1.88, 1.38], "Y97": [5.3, 0.88, 10.96], "Y98": [9.11, 4.31, 6.66], "Y99": [6.74, 10.36, 4.94], "Y100": [7.31, 3.66, 1.15], "Y101": [3.05, 4.94, 3.46], "Y104": [5.95, 0.22, 7.8], "Ge105": [2.79, 1.71, 9.74]}}]}